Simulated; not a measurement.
{"formula": "Sc6GeAs2S3", "space_group": "C2/m", "property": "optical response and colour of a metal", "method": {"name": "r²SCAN", "program": "dft", "known_error": "In our tests on 21 metals, its reflectance near 633 nm missed the measured one by 4 percentage points in the median, but by 19 to 28 in copper, TiN and AuAl₂, and in an earlier test by 38 in VN."}, "notes": ["The spectrum is that of independent particles, without local fields or spin–orbit coupling. The free electrons' damping isn't calculated, but taken as 0.1 eV. The transitions between bands are smeared by 0.1 eV, and their lifetimes, which would smooth peaks and dips, are left out.", "A reflectance is a flat surface's at normal incidence, and the colour is that of its mirror reflection in daylight. They and ε are means over polarisations. The film is free-standing and has that mean ε, and the sunlight is AM1.5G. The sphere is far smaller than the wavelength, and a value for a range is a mean over photon energy.", "The lowest plasmon is taken as the first energy at which ε₁ rises through zero with an ε₂ under 2, or under 5 if that zero is sharp. The strongest peak of energy loss can lie far higher. Over 8 eV ε₁ often grazes zero, so the plasmon can be many eV wide, and another zero could have counted. Its energy hasn't been tested against measurement."], "values": {"unscreened_plasma_energy_of_free_electrons_eV": 4.25, "least_unscreened_plasma_energy_over_polarisations_eV": 4.19, "polarisation_of_plasmon_and_onset": "none, as they are those of the mean ε", "lowest_plasmon_eV": 18.09, "interband_onset_eV": null, "reflectance_percent": {"450 nm": 34, "550 nm": 36, "633 nm": 36, "650 nm": 35}, "permittivity_at_633_nm": {"ε1": 6.3, "ε2": 9.8}, "interband_ε2": {"0.5 eV": 2.6, "0.75 eV": 3.1, "1 eV": 4.3, "1.25 eV": 5.6, "1.5 eV": 6.7, "2 eV": 9.7, "3 eV": 8.8, "5 eV": 7.3}, "colour_CIELAB": {"L*": 66, "a*": -1, "b*": 2, "C*": 2}, "sunlight_absorbed_by_an_opaque_piece_percent": 59, "daylight_through_a_10_nm_film_percent": 41, "width_of_hyperbolic_range_eV": 0.0, "absorption_of_a_small_sphere_in_water_um2_per_um3": {"400 to 700 nm": 16, "700 to 1350 nm": 12}, "mean_interband_ε2_from_800_to_2500_nm": 4.4}, "structure": {"cell": {"a": 16.535, "b": 3.787, "c": 7.585, "beta": 103.34}, "sites": [["Sc", "4i", 0.1652, 0, 0.0815], ["Sc", "4i", 0.1668, 0, 0.5832], ["Sc", "4i", 0.4992, 0, 0.2477], ["Ge", "2a", 0, 0, 0], ["As", "4i", 0.3332, 0, 0.6664], ["S", "2c", 0, 0, 0.5], ["S", "4i", 0.3324, 0, 0.1674]], "relaxed_in": "r²SCAN", "starting_structure": "a calculated one from the Alexandria database"}, "ground_state": {"method": "r²SCAN", "program": "dft", "energy_above_hull_meV_per_atom": 12, "magnetic_order": "none"}, "notes_on_the_results": {"notes": ["The free electrons' plasma energy is 4.25 eV (4.3 along b, 4.3 nearly perpendicular to the ab plane and 4.2 at 5° from a). The mean ε₁ first rises through zero at 1.15 eV, but with an ε₂ of 6.2 that is too damped to count as a plasmon. The lowest zero that is sharp, or has little loss, is the plasmon at 18.09 eV.", "Up to 8 eV, the mean ε₂ of the transitions between bands has a local peak of 9.8 at 2.1 eV. It is already over 1 at 0.3 eV, the lowest energy that is looked at, so no onset is given. A clear window, in which it stays under 1 just above the plasmon, is looked for only where the plasmon lies under 5 eV.", "At 633 nm, depending on the polarisation, the reflectance runs from 35 to 37%, a contrast of 3 points by the unrounded values.", "Between 0.5 and 5 eV, a small sphere of it in water absorbs with its most prominent peak at 1.03 eV, where its cross-section for each volume is 18 μm² per μm³ and ε is −2.9 + 4.6i for the polarisation that absorbs most. By 5 eV that cross-section has risen further, to 45. The sphere's plasmon needs ε₁ near −3.5 and a small ε₂.", "From 6.27 eV to 6.64 eV, ε₁ is negative for one polarisation and positive for another, and that is the widest of several such stretches. But to count as hyperbolic it has to be larger in size than ε₂ in both, and no such range is 0.05 eV wide. Within that stretch it comes nearest at 6.45 eV, where ε is −0.42 + 6.7i at 47° from c and 0.47 + 7.2i at 33° from a."]}, "run_times": {"this_property": ["r²SCAN single point with independent-particle optics (12 atoms, 288 k-points, 144-point k-mesh for the optics, 163 bands, k·p interpolation between the k-points): 68 s on 16 vCPUs (AMD EPYC)."]}}